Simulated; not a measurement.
{"step": "SiH3OCH(CH2N(CH3)2)(CH3)* → dmap* + SiH3*", "abbreviations": {"dmap": "1-dimethylamino-2-propoxide, C5H12NO"}, "face": "NiSi₂(111)", "about": "Part of a network of reactions for the thermal atomic layer deposition of NiSi2 on itself. The slab was cut from the crystal at rev-vdW-DF2's lattice (a = 5.437 Å), and is 10.9 Å thick, with its lowest 50% of atoms held and Si outermost. In rev-vdW-DF2 it had the lowest surface energy of 18 endings of 9 low-index faces that aren't polar, each in its smallest cell, at chemical potentials midway between those of the film's equilibria with its two neighbouring solids. In rev-vdW-DF2's tests of this slab with Cl, CO and an adatom, a finer k-mesh than the energies' moved an energy of adsorption by up to 0.02 eV (2.5%), a wider cell (where the site was the same) by 0.009 eV (1.1%), and more held layers by 0.01 eV (1.2%), where the percentages are of those energies' mean size.", "method": "Plane-wave PAW DFT in our DFT code. rev-vdW-DF2 made the structures and vibrations, from starts that learned potentials proposed, and r²SCAN+rVV10, optB88-vdW and RPBE are single points on those structures. optB88-vdW is close kin to rev-vdW-DF2, so their agreement shows little, and RPBE has no dispersion, so it binds large fragments too weakly. A star marks what is adsorbed. Each fragment is alone in its cell on a clean face, where a film that grows is crowded and rough. Energies are electronic, with no zero-point energy unless they say so. The slab is Ni36Si72, with its lowest 54 atoms held, in a cell of 1.15 nm² by 30 Å, with a dipole correction. Its k-mesh is 2×2 shifted for structures and 3×3 shifted for energies, which are extrapolated from a Gaussian smearing of 0.2 eV. Each energy had a search for lower electronic states. rev-vdW-DF2's also tested for a magnet, and the other methods have spin only where it found one. Wavenumbers are with the slab held still, so by the reduced mass the stretch of a bond to one of its atoms is too low, by up to about half where that atom is much the lighter. Reactants and products are each at their lowest found, and apart, from runs that aren't among those timed here. For a metal complex that any cycle doses, a whole silane, H2, O2, O3 and N2O, that is only among the forms in which it lands from the gas. Free molecules and solids were relaxed in rev-vdW-DF2 too, in cells and meshes of their own, and each method has one cutoff for them and the slab. Atoms count as bonded within 1.22 times the sum of their covalent radii plus 0.1 Å, and hollows of different stacking aren't told apart.", "search": "The learned potential PET-MAD began 36 scans and 80 guesses with the bonds half made, and refined the lowest, which it also tried at 24 other places. Another learned potential climbed from 32 copies of the lowest tops. DFT tried 2 of the lowest paths, and a lower one may exist. Moves between sites and conformers are taken to be faster than the step. One calculator jumped between all these structures, which is the likely cause of any warning on its trajectory's energy.", "known_errors": ["Against 15 barriers of small molecules on Ru, Rh, Ir and NiAl, derived from measurements (three are those of functionals that match molecular beams, one of them RPBE), the mean absolute error was 0.41 eV (46% of the mean size) in rev-vdW-DF2, 0.50 (55%) in r²SCAN+rVV10, 0.35 (39%) in optB88-vdW and 0.16 (18%) in RPBE. On average rev-vdW-DF2 put the 7 from the gas 0.56 eV (77%) too low, the 5 splittings on the surface 0.29 eV (31%) too low and the 3 recombinations 0.28 eV (22%) too high. In rev-vdW-DF2, 29 differences between them of over 0.2 eV (0.87 on average) were 58% off, and 86% had the right sign. So rev-vdW-DF2 missed our pass mark (0.2 eV and 25%, with differences under 50% off and 85% right in sign). RPBE met it. Trends between faces are barely tested. No measured case had a halogen, a precursor or a large ligand, or was on Mo or a silicide.", "A random 162 steps were searched again on PET-MAD alone, about three times as hard and from another seed. In rev-vdW-DF2 its top was over 0.1 eV lower (about 14% of a typical barrier) in 24, and that much higher in 11. Only 10 of the lower ones were converged saddles that lead to the products, and those were at most 0.5 eV lower.", "As a test of the program alone, VASP made r²SCAN+rVV10 single points on the same structures for 1099 steps of smaller fragments without spin. Its barriers differed from our DFT code's by a mean 0.004 eV (0.6% of their mean size), and by at most 0.03."], "outcome": "The top is a saddle that was converged on DFT's forces, with a negative curvature along its mode. DFT relaxations from its two sides gave the structures before and after it. Those could stop at 0.05 eV/Å, so either may be a shelf and no true minimum.", "top_above_the_reactants_eV": {"rev-vdW-DF2": 0.67, "r²SCAN+rVV10": 0.69, "optB88-vdW": 0.74, "RPBE": 1.07, "range": "0.40 eV, 50% of their mean size (0.07 eV without RPBE)"}, "top_above_the_free_molecule_eV": {"rev-vdW-DF2": -0.42, "r²SCAN+rVV10": -0.53, "optB88-vdW": -0.46, "RPBE": 1.23, "range": "1.76 eV, 267% of their mean size (0.11 eV without RPBE)", "signs": "differ, but only by RPBE's"}, "reaction_energy_eV": {"rev-vdW-DF2": -0.76, "r²SCAN+rVV10": -0.93, "optB88-vdW": -0.74, "RPBE": -0.63, "range": "0.30 eV, 39% of their mean size (0.19 eV without RPBE)", "signs": "agree"}, "rates": {"about": "By transition-state theory, at kT/h over the highest in free energy of the top and the two sides, with no tunnelling, diffusion or count of equivalent paths. Where two fragments meet, a constant is per site, and is to be multiplied by both coverages. The adsorbate's atoms vibrate harmonically on a rigid slab, with imaginary modes and those under 50 cm⁻¹ raised to that, which understates the entropy of what is loosely bound.", "°C": [200, 300, 400], "forward": {"rev-vdW-DF2_zero_point_change_to_the_top_eV": -0.03, "rev-vdW-DF2_prefactor_over_the_top_at_300_°C_per_s": "1.3e+11", "log10_rate_constant_per_s": {"rev-vdW-DF2": [4.3, 5.5, 6.3], "r²SCAN+rVV10": [4.1, 5.3, 6.2], "optB88-vdW": [3.5, 4.8, 5.8], "RPBE": [0.1, 2.0, 3.3], "range": [4.2, 3.5, 3.0], "range_without_RPBE": [0.8, 0.7, 0.5]}}, "backward": {"rev-vdW-DF2_zero_point_change_to_the_top_eV": 0.02, "rev-vdW-DF2_prefactor_over_the_top_at_300_°C_per_s": "4.2e+11", "log10_rate_constant_per_s": {"rev-vdW-DF2": [-3.8, -1.1, 0.8], "r²SCAN+rVV10": [-5.8, -2.8, -0.7], "optB88-vdW": [-4.3, -1.5, 0.4], "RPBE": [-6.6, -3.5, -1.2], "range": [2.8, 2.4, 2.0], "range_without_RPBE": [2.0, 1.7, 1.5]}}, "from_the_gas": {"about": "Of an ideal gas that is trapped at every collision, and then either leaves or takes this step, on 15 sites a nm².", "collisions_per_site_and_s_at_10_Pa": [7000.0, 6400.0, 5900.0], "log10_chance_per_collision": {"rev-vdW-DF2": [-2.8, -3.4, -3.8], "r²SCAN+rVV10": [-1.6, -2.4, -3.0], "optB88-vdW": [-2.4, -3.1, -3.5], "RPBE": [-20.3, -17.9, -16.1], "range": [18.7, 15.5, 13.1], "range_without_RPBE": [1.2, 1.0, 0.8]}}}, "in_rev-vdW-DF2": {"apart": {"SiH3OCH(CH2N(CH3)2)(CH3)*": "N to 1 Si", "dmap*": "O to 1 Si; N to 1 Si", "SiH3*": "Si to 1 Si"}, "along_the_path": {"before": {"eV_against_the_top_on_the_structures_mesh": -0.47, "parting_O19–Si20_Å": 1.67, "bonded": "N to 1 Si"}, "top": {"eV_against_the_top_on_the_structures_mesh": 0.0, "parting_O19–Si20_Å": 1.85, "bonded": "N to 1 Si; O to 1 Si"}, "after": {"eV_against_the_top_on_the_structures_mesh": -0.69, "parting_O19–Si20_Å": 3.01, "bonded": "N to 1 Si; O to 1 Si; Si to 1 Ni and 2 Si"}}, "at_the_top": {"bonds_to_the_slab_Å": {"N10–Si(s)": [2.16], "O19–Si(s)": [1.89]}, "own_bonds_Å": {"C1–C5": 1.52, "C5–C7": 1.53, "C7–N10": 1.5, "N10–C11": 1.48, "N10–C15": 1.48, "C5–O19": 1.48, "O19–Si20": 1.85, "Si20–H21": 1.49, "Si20–H22": 1.5, "Si20–H23": 1.5}, "bader_charge_e": -0.35, "bader_charges_e": {"C1": 0.03, "C5": 0.38, "C7": 0.28, "N10": -1.06, "C11": 0.27, "C15": 0.27, "O19": -1.39, "Si20": 2.53}, "work_function_eV": {"clean": 4.74, "with_it": 3.36}, "largest_move_of_a_slab_atom_Å": 0.08, "wavenumbers_cm-1": "158i 73 82 85 114 139 148 160 210 225 228 243 268 290 304 324 396 407 430 443 490 536 554 697 779 807 876 884 894 903 974 1000 1021 1041 1073 1089 1120 1144 1166 1214 1271 1311 1345 1360 1373 1389 1406 1416 1424 1433 1435 1442 1450 1455 2052 2091 2141 2896 2912 2917 2921 2947 2966 2996 2998 3013 3021 3023 3032", "structure_Å": "C1 0.00 0.00 3.80; H2 -0.94 0.49 3.52; H3 -0.22 -0.81 4.51; H4 0.64 0.74 4.30; C5 0.71 -0.51 2.56; H6 0.92 0.34 1.89; C7 2.02 -1.26 2.81; H8 2.20 -1.39 3.89; H9 1.98 -2.27 2.36; N10 3.23 -0.61 2.23; C11 4.41 -1.40 2.66; H12 5.32 -0.97 2.20; H13 4.50 -1.37 3.75; H14 4.30 -2.44 2.32; C15 3.39 0.78 2.71; H16 3.38 0.79 3.82; H17 4.35 1.17 2.35; H18 2.59 1.42 2.32; O19 -0.20 -1.34 1.74; Si20 -0.80 -2.99 2.31; H21 -2.21 -2.61 2.63; H22 -0.75 -4.47 2.07; H23 0.02 -2.89 3.56; Si(s) 3.19 -0.64 0.07; Si(s) -0.60 -0.74 -0.01"}}, "notes": ["SiH3OCH(CH2N(CH3)2)(CH3)* is taken as it lands from the gas, with no full bond from its Si to the slab. A form with one may be much lower, and may be the one in which it lands on another face.", "In RPBE the reactant lies above the free molecule at this structure, so that method's rates here mean little."], "doubts": ["Some of these results are doubtful; see the notes after them."], "notes_on_the_results": {"doubts": ["On PET-MAD the molecule broke as it landed in 39 of 112 tries, so it probably also has a faster way to split than this one."]}, "run_times": ["a search for a fragment's poses with the learned potential PET-MAD (131 atoms): 3,324 s on 16 vCPUs (Intel Xeon).", "a search for a step's saddles with the learned potential PET-MAD (131 atoms): 6,293 s on 16 vCPUs (Intel Xeon).", "rev-vdW-DF2 search for a saddle and its ends in our DFT code, with the learned potential PET-MAD choosing the steps, 2 runs (131 atoms): 553 to 2,307 s each on 16 vCPUs (AMD EPYC, Intel Xeon).", "rev-vdW-DF2 relaxation of a slab in our DFT code (108 atoms): 33 s on 16 vCPUs (AMD EPYC).", "rev-vdW-DF2 single point on a slab in our DFT code, with a search for lower electronic states, 3 runs (108 to 131 atoms): 26 to 533 s each on 16 vCPUs (AMD EPYC, Intel Xeon).", "r²SCAN+rVV10 single point on a slab in our DFT code, with a search for lower electronic states, 2 runs (108 to 131 atoms): 154 to 261 s each on 16 vCPUs (AMD EPYC).", "optB88-vdW single point on a slab in our DFT code, with a search for lower electronic states, 2 runs (108 to 131 atoms): 47 to 108 s each on 16 vCPUs (AMD EPYC, Intel Xeon).", "RPBE single point on a slab in our DFT code, with a search for lower electronic states, 2 runs (108 to 131 atoms): 34 to 111 s each on 16 vCPUs (AMD EPYC, Intel Xeon).", "searches for saddles and their ends with a learned potential, and not DFT (131 atoms): 19 s on one shared H100.", "rev-vdW-DF2 force constants of an adsorbate by finite differences in our DFT code, 4 runs (131 atoms): 565 to 2,040 s each on 16 vCPUs (AMD EPYC, Intel Xeon)."]}